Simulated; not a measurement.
{"material": "CuAl with Pd on 3 of 10 Cu sites and Sb on 2 of 10 Al sites", "family": "alloyed compounds of solder joints and wire bonds", "design": {"compound": "CuAl", "pad_additive": "Pd", "pad_percent": 30, "solder_additive": "Sb", "solder_percent": 20}, "formula": "Cu7Pd3Al8Sb2", "started_from": "a measured structure of the plain compound (El-Boragy et al., Journal of the Less-Common Metals 29, 133, 1972; Crystallography Open Database 9017528)", "space_group_of_that_start": "C2/m", "method": "r²SCAN, at 0 K, with the cell and atoms relaxed and without spin–orbit coupling", "check_against_measurements": {"summary": "For plain compounds the change of volume passed its check against diffraction, where differences between two missed by 1.6 percentage points (root mean square, 106 crystals), or 2.1 for those of Fe and Co (19). So did an additive's effect on it in alloys without Fe or Co, missing by 0.8 in 10 series. The heat was compared with calorimetry on 52 crystals, and on 11 additions, whose effects it missed by 3.7 kJ for each mole of atoms, against a bar of 2.5, and the energy above rivals is unchecked.", "properties": {"change of volume": {"bar": "missed, with an error in an additive's effect of 1.01 percentage points in alloys with Fe or Co, the only ones that missed, against a bar of 1 and 1.7 for predicting no change", "least_change_taken_as_resolved": "2.2 percentage points"}, "heat of reaction": {"bar": "missed, with an error in a change of 11 kJ for each mole of atoms, against a bar of 8 and 27 for predicting no change", "least_change_taken_as_resolved": "11.1 kJ/mol of atoms"}}}, "warnings": "The compound is in the lowest of the ordered structures that were tried, which isn't always the one that is known, and it may form only when hot or under pressure. Most measured compounds of Cu, Ni, Fe and Co give out more heat than is calculated, so a positive heat needn't mean that one doesn't form. The rivals are the elements and a list of binary compounds, calculated in the same way, with no solid solutions or ternary compounds. Phonons aren't tested.", "volume_change_on_forming_from_the_solid_elements_percent": -3.87, "heat_of_formation_kJ_per_mole_of_atoms": -29.76, "energy_above_its_rivals_kJ_per_mole_of_atoms": 13.41, "rivals_lowest_mixture_by_shares_of_the_atoms": {"Sb": 0.006, "Cu9Al4": 0.506, "PdAl": 0.3, "SbAl": 0.189}, "largest_move_of_an_atom_on_relaxing_angstrom": 0.2, "largest_strain_of_the_cells_shape_percent": 1.8, "passes_the_test_of_stability": false, "test_of_stability": "On relaxing, no atom moves by over 0.6 Å and the cell's shape strains by at most 12%. The crystal also lies at most 5 kJ for each mole of atoms above its rivals, or, if the compound without additives already lies above its own rivals, at most 5 kJ more than that.", "volume_cubic_angstrom_per_atom": 15.158, "density_g_per_cm3": 6.701, "structure_before_relaxing": {"cell_angstrom": [[6.5293, 0.0, 0.0], [2.6877, 5.9513, 0.0], [2.7097, 1.7491, 7.7697]], "symbols": ["Cu", "Cu", "Cu", "Pd", "Cu", "Al", "Al", "Sb", "Al", "Al", "Pd", "Cu", "Cu", "Cu", "Pd", "Al", "Al", "Sb", "Al", "Al"], "fractional_positions": [[0.0, 0.0, 0.0], [0.228, 0.554, 0.0545], [0.772, 0.446, 0.4455], [0.76, 0.728, 0.128], [0.24, 0.272, 0.372], [0.5, 0.5, 0.25], [0.543, 0.147, 0.0775], [0.457, 0.853, 0.4225], [0.013, 0.223, 0.191], [0.987, 0.777, 0.309], [0.0, 0.0, 0.5], [0.228, 0.554, 0.5545], [0.772, 0.446, 0.9455], [0.76, 0.728, 0.628], [0.24, 0.272, 0.872], [0.5, 0.5, 0.75], [0.543, 0.147, 0.5775], [0.457, 0.853, 0.9225], [0.013, 0.223, 0.691], [0.987, 0.777, 0.809]]}, "structure_after_relaxing": {"cell_angstrom": [[6.5835, -0.0235, -0.0397], [2.6887, 5.995, -0.0544], [2.6791, 1.7053, 7.6418]], "symbols": ["Cu", "Cu", "Cu", "Pd", "Cu", "Al", "Al", "Sb", "Al", "Al", "Pd", "Cu", "Cu", "Cu", "Pd", "Al", "Al", "Sb", "Al", "Al"], "fractional_positions": [[-0.01141, 0.00487, 0.00022], [0.21494, 0.55419, 0.06155], [0.77952, 0.44583, 0.44604], [0.74938, 0.73428, 0.1306], [0.22374, 0.30569, 0.36505], [0.51279, 0.47917, 0.24953], [0.5407, 0.16849, 0.07227], [0.4536, 0.86275, 0.42991], [-0.00215, 0.2488, 0.18879], [1.00135, 0.75711, 0.3097], [-0.01207, 0.0007, 0.50498], [0.22911, 0.54464, 0.54931], [0.78473, 0.42399, 0.94794], [0.76883, 0.70966, 0.63074], [0.2423, 0.28495, 0.86598], [0.51805, 0.48061, 0.75295], [0.55259, 0.16065, 0.57257], [0.45637, 0.8373, 0.92074], [-0.00292, 0.25177, 0.68707], [1.00053, 0.7446, 0.81406]]}, "additives_sites": "One ordered arrangement, the lowest that the learned potential PET-MAD found on relaxing candidates. It also gave the starting volume.", "run_times": ["search of arrangements with the learned potential PET-MAD (20 atoms): 53 s on 16 vCPUs (Intel Xeon).", "r²SCAN relaxation of the cell, 2 runs (20 atoms): 487 to 686 s each on 16 vCPUs (AMD EPYC, Intel Xeon).", "r²SCAN bands in the DFT code (20 atoms): 112 s on 16 vCPUs (AMD EPYC)."]}